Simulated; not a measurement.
{"formula": "NiRhBO5", "space_group": "Cc", "property": "surface energy and band edges", "of": {"face": "(2 2 -1)", "terminations": ["O, with O (out of NiRhO) at 0.50 Å, Ni at 0.80 Å, RhO2 at 1.60 Å, BO2 (out of BO4) at 1.75 Å and O at 2.46 Å beneath it as cut", "2 O (out of BO4), with B at 0.32 Å, O at 1.13 Å, NiRh (out of NiRhO) at 1.26 Å, O at 1.63 Å and BO4 at 2.45 Å beneath it as cut"]}, "method": {"name": "r²SCAN on a slab, with HSE06 for the band edges that are marked so", "program": "dft"}, "notes": ["The cut isn't flat, but goes round some atoms.", "The cut breaks 8.0 Ni–O (1.82 to 2.06 Å), 6.4 B–O (1.44 to 1.53 Å) and 1.6 Rh–O (1.87 Å) bonds per nm², for the two new faces together.", "The slab's two sides differ, so its energy and stress are their means, and any pair of numbers is in the order of the terminations.", "The slab is bare and stoichiometric. A learned potential (PET-OMat) chose its cut and starting positions, from which r²SCAN relaxed it, with its middle held.", "The remaining notes are on the crystal's structure and ground state.", "r²SCAN can choose the wrong magnetic order, or give one to a crystal that really has none."], "caution": "Some of these results are doubtful; see the notes after them.", "values": {"mean_surface_energy_J_per_m2": null, "ionisation_energy_eV": null, "electron_affinity_eV": null}, "structure": {"cell": {"a": 6.365, "b": 7.76, "c": 6.725, "beta": 113.26}, "sites": [["Ni", "4a", 0, 0.1604, 0], ["Rh", "4a", 0.0652, 0.4884, 0.8054], ["B", "4a", 0.0862, 0.1625, 0.565], ["O", "4a", 0.0026, 0.2454, 0.7114], ["O", "4a", 0.0747, 0.3887, 0.0617], ["O", "4a", 0.1807, 0.2777, 0.4527], ["O", "4a", 0.2318, 0.0134, 0.6748], ["O", "4a", 0.3975, 0.4454, 0.8979]], "relaxed_in": "r²SCAN", "starting_structure": "a calculated one from the Alexandria database", "slab": {"atoms": 128, "thickness_A": 19.6, "surface_cell": {"a": 5.02, "b": 12.4, "gamma": 86.9}}}, "ground_state": {"method": "r²SCAN", "program": "dft", "energy_above_hull_meV_per_atom": 169, "magnetic_order": "antiferromagnetic"}, "notes_on_the_results": {"notes": ["The slab, or the cell that it's set against, may not have kept the crystal's state of spins and orbitals. So its figures are unreliable, and none is given as a value.", "In r²SCAN+U (U = 2.4 eV on Ni) the crystal is a metal. Here it's relaxed and cut without the U, which our slabs keep only for closed shells, or for magnets with a clear gap. The slab's d or f electrons may still have settled in other orbitals than the crystal's, which isn't checked directly.", "The remaining notes are on the crystal's structure and ground state.", "The crystal's relaxation moved far from the starting structure.", "The crystal's relaxation began in space group C2/c with 16 atoms in the primitive cell, and didn't keep that symmetry.", "Against the structure on which the magnetic orders were first compared, the lowest one's relaxation shifts atoms by up to 0.43 Å.", "Without a U, the gap in r²SCAN of a compound with moments on an open d shell can be several times too narrow.", "The ground state leaves out spin–orbit coupling, which is strong on Rh, and can change or remove the moments, and with them the order and any gap."], "on_the_method": {"known_error": "None applies, since it gives no value."}}, "run_times": {"this_property": ["The learned potential PET-OMat, first guess at the structure, which DFT may not use (16 atoms): 14 s on 4 vCPUs (AMD EPYC).", "The learned potential PET-OMat, screening and relaxations of candidate slabs, 2 runs (at most 96 atoms): 1.7 min (1 face) and 6.9 min (13 faces) on 16 vCPUs.", "r²SCAN single point, 12 runs (spin-polarised): from 21 s (16 atoms, 240 k-points) to 17 min (80 atoms, 99 k-points, cell with vacuum) on 16 vCPUs, summing to 89 min.", "r²SCAN single point, 2 runs (128 atoms, 55 k-points, spin-polarised, cell with vacuum): 16 to 37 min each on 32 vCPUs (Intel Xeon).", "r²SCAN relaxation in a fixed cell, 6 runs (spin-polarised, cell with vacuum): from 71 s (48 atoms, 20 k-points, 7 steps) to 14 min (80 atoms, 48 k-points, 6 steps) on 16 vCPUs, summing to 41 min.", "HSE06 single point with band energies (16 atoms, 45 k-points, bands at 7 k-points, spin-polarised): 3.0 min on 16 vCPUs (Intel Xeon).", "r²SCAN single point with band energies (16 atoms, 45 k-points, bands at 1 k-point, spin-polarised): 31 s on 4 vCPUs (Intel Xeon).", "r²SCAN single point with band energies (16 atoms, 144 k-points, bands at 1 k-point, spin-polarised): 33 s on 16 vCPUs (Intel Xeon).", "HSE06 single point (48 atoms, 12 k-points, spin-polarised, cell with vacuum): 13 min on 16 vCPUs (Intel Xeon).", "HSE06 single point (80 atoms, 8 k-points, spin-polarised, cell with vacuum): 7.6 min on 32 vCPUs (AMD EPYC).", "Together these used 74 vCPU-hours.", "These runs were for 2 cuts of its faces together."]}}